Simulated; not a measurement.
{"formula": "CsH2PO2", "space_group": "Pnma", "property": "relaxed structure and formation energy", "method": {"name": "r²SCAN", "program": "dft", "known_error": "On oxides and halides in our tests, it missed measured formation enthalpies by 0.07 eV per atom and volumes by 1% on average. Its competing phases and elements may have used one too. Put on one zero, their energies agreed within 0.13 meV per atom in nine of ten, but about one magnetic run in fifty ended in another state."}, "notes": ["The hull is built from a list of measured and predicted phases of these elements, in the same method. Most of those were relaxed by a learned potential and then loosely by DFT, which in a few left the potential's cell as it was.", "The formation energy leaves out zero-point energy, which matters with so much hydrogen.", "A label such as H1 counts that element's sites, in the structure's order.", "The formation energy is relative to bcc Cs, H₂ molecules, black P (measured enthalpies usually start from red P or else from white P, which lies higher) and O₂ molecules.", "Our list of phases has no other structure of this formula, so none was compared.", "The gap in r²SCAN is typically 20 to 30% too narrow, by our tests."], "values": {"formation_energy_eV_per_atom": -1.442, "energy_above_hull_meV_per_atom": 41, "cohesive_energy_eV_per_atom": 3.85, "band_gap_eV": 5.78, "gap_is_direct": false, "least_direct_gap_eV": 5.84, "density_g_per_cm3": 2.96, "volume_Å3_per_atom": 18.5, "magnetic_order": "none", "dimensions_of_bonding": 3, "is_polar": false, "nearest_neighbours_Å": {"H–P": 1.42, "P–O": 1.5, "Cs–O": 3.04}, "neighbours": {"Cs": "6 O (2 at 3.04, 2 at 3.10 and 2 at 3.22 Å) and 6 H at 3.33 to 3.58 Å", "H1": "1 P at 1.43 Å and 4 Cs (1 at 3.38, 1 at 3.57 and 2 at 3.58 Å)", "H2": "1 P at 1.42 Å and 2 Cs at 3.33 and 3.52 Å", "P": "2 H at 1.42 and 1.43 Å and 2 O at 1.50 Å (O–P–O 119°)", "O": "1 P at 1.50 Å and 3 Cs (1 at 3.04, 1 at 3.10 and 1 at 3.22 Å)"}, "shortest_distances_of_other_pairs_Å": {"Cs–P": 3.7}, "lowest_mixture_of_other_formulas": [{"formula": "Cs3(HPO4)(H2PO4)", "space_group": "Cm", "share_of_atoms": 0.381, "formation_energy_eV_per_atom": -2.09, "structure_is_by_analogy": true}, {"formula": "Cs2HPO3", "space_group": "Pnma", "share_of_atoms": 0.333, "formation_energy_eV_per_atom": -2.032, "structure_is_by_analogy": true}, {"formula": "PH3", "space_group": "Pnma", "share_of_atoms": 0.286, "formation_energy_eV_per_atom": -0.032, "structure_is_from": "our own calculations"}], "energy_above_that_mixture_meV_per_atom": 41}, "measured": ["Measured at 298 K: a = 8.378 Å, b = 6.627 Å and c = 7.916 Å (Naumova et al., Acta Crystallographica C, 2004; COD 2013922). The relaxed volume is 1.0% larger. In the measured cell, the relaxed fractional coordinates put every atom but H within 0.07 Å of its measured place, and every H within 0.17 Å. A measured place of H is often rough, above all where it was found with X-rays, which hardly see H and put it too near the atom that it is bonded to.", "Measured: volume 18.31 Å³/atom (298 K, diffraction)."], "structure": {"cell": {"a": 8.386, "b": 6.719, "c": 7.878}, "sites": [["Cs", "4c", 0.1317, 0.25, 0.1393], ["H", "4c", 0.2456, 0.25, 0.551], ["H", "4c", 0.4833, 0.25, 0.9424], ["P", "4c", 0.1167, 0.25, 0.6693], ["O", "8d", 0.1194, 0.057, 0.766]], "relaxed_in": "r²SCAN", "before_relaxation": {"source": "a measured one from the Crystallography Open Database", "space_group": "Pnma", "cell": {"a": 8.378, "b": 6.627, "c": 7.916}, "sites": [["Cs", "4c", 0.1343, 0.25, 0.1363], ["H", "4c", 0.245, 0.25, 0.547], ["H", "4c", 0.472, 0.25, 0.925], ["P", "4c", 0.1099, 0.25, 0.6667], ["O", "8d", 0.1151, 0.0577, 0.7632]]}}, "notes_on_the_results": {"notes": ["DFT reaches this structure both by itself and after a learned potential has taken the relaxation's first steps. No distortion of lower symmetry was looked for, except any that an order of spins or orbitals brings, so the crystal may be unstable against one.", "No moments survive from a start with parallel spins.", "The band gap is indirect, from the zone-boundary point k = (0, 0.5, 0.5) to the zone-boundary point k = (0, 0, 0.5). The least direct gap lies at Γ. Here k is in the reciprocal axes of the conventional cell."]}, "run_times": {"relaxation_and_ground_state": ["r²SCAN single point, 2 runs (24 atoms, 24 k-points, spin-polarised): 19 to 22 s each on 4 vCPUs (AMD EPYC).", "r²SCAN single point (24 atoms, 96 k-points): 11 s on 16 vCPUs (AMD EPYC).", "r²SCAN relaxation, 2 runs (24 atoms): 9 s (3×3×3 k-mesh, 5 steps) and 15 s (24 k-points, 8 steps) on 16 vCPUs (AMD EPYC).", "r²SCAN single point with band energies, 2 runs (24 atoms, 24 k-points): 7 s (bands at 19 k-points) and 11 s (bands at 57 k-points) on 16 vCPUs (AMD EPYC).", "Together these used 17 vCPU-minutes."]}}